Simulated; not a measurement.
{"formula": "LiTlMn2Cl6", "space_group": "C2/c", "property": "magnetocrystalline anisotropy and orbital moments", "method": {"name": "r²SCAN with spin–orbit coupling, in the projected form, by second variation, without the spins' canting", "program": "dft", "known_error": "On insulators with first-row d³ or high-spin d⁵ ions in our tests, it missed the measured anisotropy by up to 0.35 meV per magnetic atom. On eight of those in the DFT code, second variation missed by up to 0.13 meV, which was half of that crystal's measured value, and gave the wrong sign for one with a tiny anisotropy. r²SCAN has no unique form for spins that can tilt. On 60 random magnets with small cells, in the DFT code but with older PAW data and coarser k-meshes, the spin–orbit part in its multicollinear form, which we trust less, differed from the projected form's by a median of 21%, and had the other sign for 6."}, "notes": ["These values belong to the calculated collinear order, which may well not be the real one, and another order would have others.", "In the calculated order, spins are opposed in all of the Mn–Mn pairs at 4.06 Å and in none at 4.94 Å. The real crystal's pattern can be another.", "With so heavy an element, second variation can be a third off a self-consistent result.", "The anisotropy is for 0 K, and includes the dipolar energy. We haven't tested the orbital moments against measurements.", "An element's sites are numbered as they come in the structure.", "The remaining notes are on the crystal's structure and ground state.", "In our tests on five chlorides and bromides, the gap in r²SCAN with a U was up to 1.5 eV too narrow.", "With spin–orbit coupling a gap in r²SCAN+U+rVV10 is usually too narrow, so it needn't be nearer the real one than the gap without.", "r²SCAN+U+rVV10 can choose the wrong magnetic order, or give one to a crystal that really has none."], "caution": "Some of these results are doubtful; see the notes after them.", "structure": {"cell": {"a": 13.253, "b": 11.876, "c": 7.495, "beta": 112.15}, "sites": [["Li", "4e", 0, 0.1769, 0.25], ["Tl", "4e", 0, 0.8402, 0.25], ["Mn", "8f", 0.186, 0.4343, 0.6946], ["Cl", "8f", 0.1231, 0.2703, 0.5139], ["Cl", "8f", 0.1216, 0.057, 0.1672], ["Cl", "8f", 0.13, 0.4138, 0.9658]], "relaxed_in": "r²SCAN+U+rVV10 (U = 1.7 eV on Mn)", "starting_structure": "a calculated one from the Alexandria database"}, "values": {"anisotropy_constant_MJ_per_m3": 0.027, "anisotropy_energy_meV_per_magnetic_atom": 0.023, "easy_axis": "[1 0 0.63]", "hard_axis": "[0.02 0 1]", "direction_is_clear_of_the_known_error": false, "orbital_moments_μB": {"spins along [1 0 0.63]": {"Mn": 0.005}, "spins along b": {"Mn": 0.005}}}, "ground_state": {"method": "r²SCAN+U+rVV10", "program": "dft", "energy_above_hull_meV_per_atom": 102, "magnetic_order": "antiferromagnetic"}, "notes_on_the_results": {"notes": ["Spin–orbit coupling is added to the collinear state by second variation. In r²SCAN the spin moments within atomic spheres are Mn ±4.27, Cl1 ±0.05, Cl2 ±0.04 μB. This calculation leaves out the U, so its moments and gap differ from the ground state's. Without spin–orbit coupling, and on a rough k-mesh, the gap is about 3.9 eV.", "The easiest direction comes out as [1 0 0.63]. Spins along b cost 0.0232 meV per magnetic atom more, and along [0.02 0 1], the hardest, 0.0513. The barrier between the first two is K = 0.0273 MJ/m³. K is less than semilocal functionals usually miss by in an insulator, so which direction is easier isn't settled.", "In meV per magnetic atom, the energy along b less that along [1 0 0.63] is made of +0.0121 from spin–orbit coupling in second variation and +0.0111 from the dipolar fields between the atoms (without a sample's shape). Half the change in each element's spin–orbit energy is Li +0.0000, Tl +0.0056, Mn +0.0084, Cl −0.0019. That splits what two elements cause together equally between them, and would add up to the first part if second order were exact.", "Orbital moments are means over a site's atoms, projected on orthogonalised (Löwdin) atomic orbitals, in second variation, and positive where parallel to the atom's spin.", "The dipolar part is summed over the spin density of the run without spin–orbit coupling. It leaves out each atom's field on itself, taking an atom to be all the points that lie nearest to it. With touching spheres as the atoms, it would be +0.0109 meV per magnetic atom, in place of +0.0111.", "In its projected form, r²SCAN sees the spin density only along the direction that is being tested, so a tilt of the spins away from that direction has no exchange field. Symmetry lets the spins cant when they lie along some of these directions. The projected form leaves out the energy of that canting, which can exceed the whole anisotropy, and reverse its sign. Second variation in the multicollinear form, which includes canting but can also give an ion a false anisotropy, above all one of spin ½, would make the whole energy along b less that along [1 0 0.63] +0.0234 meV per magnetic atom, in place of +0.0232.", "The finest k-mesh has 144 points, with a smearing of 0.05 eV. The directions are compared by their free energies at that smearing. The PAW data and the cutoff, of 528 eV, are the defaults of the DFT code.", "The remaining notes are on the crystal's structure and ground state.", "The crystal's relaxation moved far from the starting structure."]}, "run_times": {"this_property": ["r²SCAN single point (20 atoms, 18 k-points, spin-polarised): 20 s on 8 vCPUs (Intel Xeon).", "NumPy and SciPy, dipolar sum over the spin density: 18 s on 8 vCPUs (Intel Xeon).", "r²SCAN single point with force-theorem magnetic anisotropy, continued from the converged state, 3 runs (20 atoms, 18 k-points, spin-polarised): from 48 s to 2.9 min (144-point k-mesh for the non-self-consistent bands) on 8 vCPUs (Intel Xeon), summing to 6.3 min.", "Together these used 56 vCPU-minutes."]}}